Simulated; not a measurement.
{"capacitor": "A film of polar (Pca2₁) Hf₀.₅Zr₀.₅O₂ (111), 6 cation planes thick, at −2% strain, between Ru(0001) electrodes", "model": "It's a periodic stack at 0 K, which starts as one domain with abrupt, coherent interfaces, though the search may move their outermost anions. One slab of the electrode joins the film's top to the next image's bottom, which shorts the capacitor. The cell's area is 43.5 Å², each plane has 4 of the film's cations, and the electrodes are strained onto it. The alloy is one ordered arrangement, with the same composition in every layer, so its gap can differ from a random alloy's. The strain is biaxial, and counted from the stress-free polar bulk. Below, the bulk is a crystal that is held at the film's lattice in the plane, and relaxed across it. Unless a change is named, the film starts stoichiometric, with each face ending in a whole plane of O, one for each outermost cation. Its polar axis is at about 55° to its normal. Polarisation is counted from the cubic fluorite's, with every O kept between its two planes of cations.", "method": "Plane-wave PAW DFT in VASP 6.6.1 at 520 eV, with 4 irreducible k-points, Gaussian smearing of 0.15 eV and no spin. For each face the learned potential PET-MAD proposed structures, from a basin-hopping search of the registry and the outermost atoms' places, at one orientation of the electrode. Where it found several low ones, they were ranked by three DFT steps each, in a film of 4 cation planes whose middle was held as in the bulk. The whole stack's atoms and its third cell vector were then relaxed in r²SCAN+rVV10, with PET-MAD proposing the steps. Every other method is a single point on that structure. A barrier is the distance from the Fermi level to the film's band edge, extrapolated to its outermost cations along the straight line of the electrostatic potential at its middle's atoms, whose slope is the field. In a polar (001) fluorite that line is fitted with a tail from each face, which falls to 31% a plane, so its field is the one that the middle would have without the faces' distortions. r²SCAN+rVV10's edges are those of a crystal that repeats the film's middle, on a Γ-centred mesh and without spin–orbit coupling. Each other method's edges are those, moved by its difference from r²SCAN+rVV10 in the bulk. r²SCAN+rVV10, PBEsol, LDA and RPBE, whose gaps are too small, are each self-consistent in the whole stack, as is TASK, whose gap is wider. The values with HSE06's edges keep r²SCAN+rVV10's potential and Fermi level in the stack. The polarisation is the Berry phase of the crystal that repeats the middle, and the displacement field adds the electrons' response to the film's field, by PBEsol's optical permittivity. A layer's offset is null where it lacks a fifth or more of the bulk's anions. A contact is a pair within 1.2 times the sum of its covalent radii, and isn't a bond where anions lie between two metals.", "known_errors": "These ideal interfaces miss our marks against measured ones, which are rough, oxidised and full of defects. Our 52 barriers with HSE06's edges are a mean of 0.6 eV (28%) off, counting three that we couldn't calculate as wholly wrong, and their changes between electrodes 0.47 eV (94%), with 71% of signs right. In GaN the Fermi level always came out too near the valence band, by up to 1.2 eV. In our own tests, HSE06 in the whole stack differed from its edges alone by a mean of 0.15 eV, and by up to 0.7 (25%). An electrode twice as thick moved two stacks' barriers by up to 0.07 eV (3%), and Quantum ESPRESSO matched VASP's PBEsol barriers to a mean of 0.01 eV (under 1%). The barriers' changes on switching also miss our mark. Eight are a mean of 0.7 eV (130%) from measured ones, which is worse than guessing no change. SrRuO₃'s screening length on BaTiO₃ is 2.1 and 3.4 times two measured ones. An electrode twice as thick moved two stacks' changes by 0.05 eV (14 and 10%). Faces of nearly the same energy can have very different barriers, and the search can miss a lower one. Between HfO₂, Hf₀.₅Zr₀.₅O₂ and ZrO₂ on one electrode, beyond the usual shift between those films, 30% of the barriers differed by over 0.25 eV (14% of their mean), and the worst by 2.5 eV, which can reverse the change on switching. So such a difference may come from the face that was found, and not from the film or electrode.", "numerical_checks": "The relaxation took 4 DFT points, and left a largest force of 0.027 eV/Å. A single point with spin ended with no moment over 0.05 µB. A finer k-mesh moves PBEsol's barriers by up to 0.005 eV (0.1% of its gap), and the voltage across the film from 0.204 to 0.205 V (by 1%).", "the_film's_bulk": {"lattice": "held at the film's in the plane", "atoms_in_its_cell": 12, "that_cell's_r²SCAN+rVV10_edges_A": [5.197, 5.0, 5.024], "angles_deg": [88.5, 88.6, 88.6], "gaps_eV": {"r²SCAN+rVV10": 4.62, "PBEsol": 4.05, "LDA": 4.0, "RPBE": 4.18, "TASK": 5.37, "HSE06": 5.77}, "the_polar_phase's_r²SCAN+rVV10_polarisation_across_the_film_uC_per_cm2": 35.7, "its_PBEsol_optical_permittivity": 5.3}, "the_electrodes": {"crystal": "hcp Ru", "face": "Ru(0001)", "r²SCAN+rVV10_bulk_a_b_c_A": [2.699, 2.699, 4.255], "principal_strains_to_fit_the_film_percent": [0.5, -2.1], "atomic_planes": 6, "atoms_in_its_first_plane": {"Ru": 7}}, "on_switching": {"about": "The downward state is the upward one inverted. Each polarity has its own lowest interfaces, so these include any change in their bonding or registry, which a real electrode may not follow. The effective screening length is ε₀ times the barrier's change over the displacement field's, and is negative where that bonding outweighs the imperfect screening.", "either_electrode": {"electron_barrier_with_the_polarisation_pointing_away_less_towards_it_eV": {"r²SCAN+rVV10": -0.23, "PBEsol": -0.2, "LDA": -0.2, "RPBE": -0.21, "TASK": -0.26, "the_methods_agree_in_sign": "yes", "PBEsol_on_a_finer_k-mesh": -0.2}, "r²SCAN+rVV10_effective_screening_length_A": -0.026}}, "polarised_upwards": {"outcome": "It stays polar, with 108% of the bulk's polarisation across its middle.", "between_the_outermost_cation_planes_A": 14.98, "barriers_at_the_bottom_and_top_eV": {"HSE06's edges on r²SCAN+rVV10's line-up": {"for_electrons": [2.21, 2.45], "for_holes": [3.57, 3.34]}, "r²SCAN+rVV10": {"for_electrons": [1.8, 2.04], "for_holes": [2.83, 2.6]}, "PBEsol": {"for_electrons": [1.54, 1.75], "for_holes": [2.52, 2.32]}, "LDA": {"for_electrons": [1.49, 1.7], "for_holes": [2.52, 2.31]}, "RPBE": {"for_electrons": [1.63, 1.85], "for_holes": [2.56, 2.35]}, "TASK": {"for_electrons": [2.17, 2.43], "for_holes": [3.21, 2.96]}, "PBEsol_on_a_finer_k-mesh": {"for_electrons": [1.55, 1.75], "for_holes": [2.52, 2.31]}}, "upward_field_in_the_film_MV_per_cm": {"r²SCAN+rVV10": 1.6, "PBEsol": 1.4, "LDA": 1.4, "RPBE": 1.4, "TASK": 1.7}, "r²SCAN+rVV10_in_the_middle": {"upward_polarisation_of_its_structure_at_no_field_uC_per_cm2": 38.6, "upward_displacement_field_uC_per_cm2": 39.3, "strain_across_the_film_percent": 0.0}, "r²SCAN+rVV10_cation_planes_from_the_bottom": {"height_A": [0.0, 3.01, 6.01, 9.01, 12.01, 14.98], "cations'_offset_above_their_layer's_anions_A": [0.18, 0.2, 0.2, 0.2, 0.2, 0.25], "that_offset_in_the_bulk_A": [0.19, 0.19, 0.19, 0.19, 0.19, 0.19], "states_at_the_Fermi_level_per_eV_and_cation": [0.08, 0.0044, 0.00022, 0.00029, 0.0054, 0.12], "nearest_phase_of_each_layer": [null, "polar upwards", "polar upwards", "polar upwards", "polar upwards", "polar upwards, but distorted"], "cations'_mean_Bader_charge_e": [2.58, 2.66, 2.67, 2.67, 2.66, 2.51]}, "r²SCAN+rVV10_interfaces": {"bottom": {"outermost_cations_to_the_electrode's_first_plane_A": 2.96, "that_plane's_buckling_A": 0.14, "outermost_non-metals'_heights_beyond_those_cations_A": {"O": [0.78, 0.83, 0.9, 1.02]}, "contacts_from_the_film_to_the_electrode": [{"pair": "O–Ru", "per_nm2": 11.5, "shortest_and_mean_A": [2.0, 2.21]}, {"pair": "Zr–Ru", "per_nm2": 16.1, "shortest_and_mean_A": [3.0, 3.43]}, {"pair": "Hf–Ru", "per_nm2": 16.1, "shortest_and_mean_A": [3.06, 3.48]}], "Bader_charge_of_the_electrode's_nearer_half_e_per_nm2": 1.51, "outermost_non-metals'_mean_Bader_charges_e": {"O": -1.25}, "search": "Of 192 structures relaxed on PET-MAD, no other was distinct and low enough to try in DFT."}, "top": {"outermost_cations_to_the_electrode's_first_plane_A": 2.84, "that_plane's_buckling_A": 0.17, "outermost_non-metals'_heights_beyond_those_cations_A": {"O": [-0.4, 0.68, 0.75, 0.82]}, "contacts_from_the_film_to_the_electrode": [{"pair": "O–Ru", "per_nm2": 6.9, "shortest_and_mean_A": [2.04, 2.1]}, {"pair": "Zr–Ru", "per_nm2": 18.4, "shortest_and_mean_A": [2.96, 3.41]}, {"pair": "Hf–Ru", "per_nm2": 13.8, "shortest_and_mean_A": [2.98, 3.3]}], "Bader_charge_of_the_electrode's_nearer_half_e_per_nm2": -0.84, "outermost_non-metals'_mean_Bader_charges_e": {"O": -1.28}, "search": "PET-MAD relaxed 192 structures, and DFT tried 2. In J/m² over the chosen one they had 0.00, 0.30 in r²SCAN+rVV10, roughly, and 0.00, 0.32 on PET-MAD."}}, "r²SCAN+rVV10_structure": {"formula": "O48Hf12Zr12Ru42", "cell_A": [[-3.417, 6.102, 0.0], [-7.124, 0.0, 0.0], [-0.38, 3.151, 31.331]], "only_these_atoms_are_printed": "those from 0.7 Å inside the outermost cations' planes to 3.7 Å outside", "atoms_x_y_z_A": "Ru -5.70 2.89 -3.03; Ru -7.69 4.60 -3.00; Ru -3.72 1.12 -3.00; Ru -6.22 0.34 -2.98; Ru -1.16 1.97 -2.96; Ru -3.19 3.75 -2.90; Ru -5.20 5.48 -2.89; O -7.64 4.33 -1.02; O -1.05 1.58 -0.90; O -5.50 1.02 -0.83; O -3.20 4.09 -0.78; O -5.34 5.22 -0.44; Zr -5.09 3.10 -0.10; Hf -3.46 6.06 -0.09; Zr -7.18 6.06 -0.02; Hf -8.76 3.14 0.21; O -3.43 1.95 0.54; O -4.92 5.38 14.41; O -8.46 3.45 14.58; Hf -6.60 4.18 14.83; Zr -3.18 4.16 15.01; Zr -1.06 1.26 15.03; Hf -4.80 1.32 15.07; O -6.41 0.11 15.67; O -2.91 1.77 15.74; O -4.98 3.31 15.80; Ru -5.81 0.46 17.73; Ru -3.10 1.40 17.78; Ru -7.18 4.88 17.79; Ru -7.72 2.32 17.83; Ru -5.15 3.19 17.84; Ru -4.59 5.76 17.86; Ru -2.55 4.02 17.89"}}, "run_times": ["r²SCAN+rVV10 relaxation of the film's bulk crystal in VASP, 2 runs (12 atoms): 830 to 1,116 s each on 32 vCPUs (AMD EPYC).", "r²SCAN+rVV10, PBEsol, LDA, RPBE, TASK band edges of the film's bulk crystal in VASP (12 atoms): 101 s on 32 vCPUs (Intel Xeon).", "HSE06 band edges of the film's bulk crystal in VASP (12 atoms): 4,483 s on 32 vCPUs (AMD EPYC).", "r²SCAN+rVV10 Berry phases and PBEsol optical permittivity of the film's bulk crystal in VASP (12 atoms): 942 s on 32 vCPUs (AMD EPYC).", "r²SCAN+rVV10 relaxation of an electrode's bulk crystal in VASP (2 atoms): 217 s on 16 vCPUs (AMD EPYC).", "search for an interface's structure with the learned potential PET-MAD, 2 runs (78 atoms): 418 to 446 s each on 32 vCPUs (AMD EPYC, Intel Xeon).", "first relaxation of a capacitor with the learned potential PET-MAD, 3 runs (90 to 114 atoms): 19 to 24 s each on 8 vCPUs (AMD EPYC).", "r²SCAN+rVV10 relaxation of a capacitor in VASP, with steps from PET-MAD, 3 runs (90 to 114 atoms): 1,509 to 4,460 s each on 32 vCPUs (AMD EPYC, Intel Xeon).", "r²SCAN+rVV10 single point of a capacitor in VASP, with Bader charges by critic2 (114 atoms): 960 s on 32 vCPUs (AMD EPYC).", "PBEsol, LDA, RPBE single points of a capacitor in VASP (114 atoms): 1,481 s on 32 vCPUs (AMD EPYC).", "PBEsol single point of a capacitor in VASP (114 atoms): 1,354 s on 32 vCPUs (AMD EPYC).", "r²SCAN+rVV10 single point of a capacitor with spin in VASP (114 atoms): 2,684 s on 32 vCPUs (AMD EPYC).", "TASK single point of a capacitor in VASP (114 atoms): 752 s on 32 vCPUs (AMD EPYC).", "r²SCAN+rVV10 band edges and Berry phase of a crystal that repeats the film's middle in VASP (12 atoms): 103 s on 32 vCPUs (AMD EPYC)."]}